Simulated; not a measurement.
{"series": "Core levels after a step on several surfaces: first SiHCl₃ binds at X–H and loses Cl as HCl; and in this step NH₃ replaces the grafted group's Cl with NH₂, releasing HCl", "what_changes": "the surface", "about": "These values are gathered from the members' own records, and the series may have further members that aren't given here. A pair of members is compared in the methods that have both. The methods disagree on it if two put it in opposite orders, each by more than any stated margin, and it's otherwise too close to tell if one is within that margin. Signs are counted likewise. A percentage is null where the mean size is within the margin. Agreement between methods doesn't show that they're right.", "quantities": [{"quantity": "Si 2p3/2 binding energy from the clean face's vacuum level, in eV", "methods_and_checks": ["Plane-wave PAW DFT in VASP 6.6.1, as the difference of total energies with and without a core hole, corrected on a surface for the hole's periodic images. Each functional takes the same structure, which r²SCAN+rVV10 in our DFT code relaxed, mostly from a learned potential's proposal. Each element's binding energies are tied to one measured line, so the functionals' agreement on their size shows little, and it's their changes between members that test them. The runs have a frozen core, and on our test molecules r²SCAN's 2p shifts of Al, Si, P and S were on average 6 to 7% larger than all-electron PySCF's, by up to 0.6 eV, and some metals' were off by as large a share or more. A small shift whose initial- and final-state parts nearly cancel can be off by a larger one. A member with unlike atoms of an element gives the sort that its note names. Unless the quantity names an element, that atom can be of another element from one member to the next, as the one that binds comes first. Outside metals each face has its own zero, its vacuum level, so a change of binding energy between faces includes that of their potentials, and spectra wouldn't show it as it stands. Members can differ in their site and coverage, and their own records have the known errors."], "members": [{"member": "α-cristobalite SiO₂(101) with 4.9 single silanols per nm²", "note": "2p3/2 of Si in ClH3NSi, bonded to H, N and Cl, and to O of the surface; its sort is unchecked against measurements", "r²SCAN": 108.45, "HSE06": 108.5, "PBEsol": 108.29}, {"member": "β-Si₃N₄(0001) with 6.0 NH₂ and 6.0 NH per nm²", "note": "2p3/2 of Si in ClH3NSi, bonded to H, N and Cl, and to N of the surface; its sort is unchecked against measurements", "r²SCAN": 106.1, "HSE06": 106.15, "PBEsol": 105.96}], "agreement": {"margin": 0.1, "all methods": {"on_each_member's_sign": {"agree": 2, "disagree": 0}, "on_each_pair's_order": {"agree": 1, "disagree": 0}}, "HSE06 against r²SCAN": {"on_each_member's_sign": {"agree": 2, "disagree": 0}, "on_each_pair's_order": {"agree": 1, "disagree": 0}, "mean_difference": 0.05, "mean_absolute_difference_as_percent_of_the_mean_size": 0.0, "mean_absolute_difference_in_changes_between_members_as_percent_of_their_mean_size": 0.0}, "PBEsol against r²SCAN": {"on_each_member's_sign": {"agree": 2, "disagree": 0}, "on_each_pair's_order": {"agree": 1, "disagree": 0}, "mean_difference": -0.15, "mean_absolute_difference_as_percent_of_the_mean_size": 0.1, "mean_absolute_difference_in_changes_between_members_as_percent_of_their_mean_size": 0.9}}}, {"quantity": "Cl 2p3/2 binding energy from the clean face's vacuum level, in eV", "methods_and_checks": ["Plane-wave PAW DFT in VASP 6.6.1, as the difference of total energies with and without a core hole, corrected on a surface for the hole's periodic images. Each functional takes the same structure, which r²SCAN+rVV10 in our DFT code relaxed, mostly from a learned potential's proposal. Each element's binding energies are tied to one measured line, so the functionals' agreement on their size shows little, and it's their changes between members that test them. The runs have a frozen core, and on our test molecules r²SCAN's 2p shifts of Al, Si, P and S were on average 6 to 7% larger than all-electron PySCF's, by up to 0.6 eV, and some metals' were off by as large a share or more. A small shift whose initial- and final-state parts nearly cancel can be off by a larger one. A member with unlike atoms of an element gives the sort that its note names. Unless the quantity names an element, that atom can be of another element from one member to the next, as the one that binds comes first. Outside metals each face has its own zero, its vacuum level, so a change of binding energy between faces includes that of their potentials, and spectra wouldn't show it as it stands. Members can differ in their site and coverage, and their own records have the known errors."], "members": [{"member": "α-cristobalite SiO₂(101) with 4.9 single silanols per nm²", "note": "2p3/2 of Cl in ClH3NSi, bonded to Si; its sort is unchecked against measurements", "r²SCAN": 206.0, "HSE06": 206.0, "PBEsol": 205.97}, {"member": "β-Si₃N₄(0001) with 6.0 NH₂ and 6.0 NH per nm²", "note": "2p3/2 of Cl in ClH3NSi, bonded to Si; its sort is unchecked against measurements", "r²SCAN": 204.03, "HSE06": 204.02, "PBEsol": 203.99}], "agreement": {"margin": 0.1, "all methods": {"on_each_member's_sign": {"agree": 2, "disagree": 0}, "on_each_pair's_order": {"agree": 1, "disagree": 0}}, "HSE06 against r²SCAN": {"on_each_member's_sign": {"agree": 2, "disagree": 0}, "on_each_pair's_order": {"agree": 1, "disagree": 0}, "mean_difference": -0.005, "mean_absolute_difference_as_percent_of_the_mean_size": 0.0, "mean_absolute_difference_in_changes_between_members_as_percent_of_their_mean_size": 0.5}, "PBEsol against r²SCAN": {"on_each_member's_sign": {"agree": 2, "disagree": 0}, "on_each_pair's_order": {"agree": 1, "disagree": 0}, "mean_difference": -0.035, "mean_absolute_difference_as_percent_of_the_mean_size": 0.0, "mean_absolute_difference_in_changes_between_members_as_percent_of_their_mean_size": 0.5}}}, {"quantity": "N 1s binding energy from the clean face's vacuum level, in eV", "methods_and_checks": ["Plane-wave PAW DFT in VASP 6.6.1, as the difference of total energies with and without a core hole, corrected on a surface for the hole's periodic images. Each functional takes the same structure, which r²SCAN+rVV10 in our DFT code relaxed, mostly from a learned potential's proposal. Each element's binding energies are tied to one measured line, so the functionals' agreement on their size shows little, and it's their changes between members that test them. The runs have a frozen core, and on our test molecules r²SCAN's 2p shifts of Al, Si, P and S were on average 6 to 7% larger than all-electron PySCF's, by up to 0.6 eV, and some metals' were off by as large a share or more. A small shift whose initial- and final-state parts nearly cancel can be off by a larger one. A member with unlike atoms of an element gives the sort that its note names. Unless the quantity names an element, that atom can be of another element from one member to the next, as the one that binds comes first. Outside metals each face has its own zero, its vacuum level, so a change of binding energy between faces includes that of their potentials, and spectra wouldn't show it as it stands. Members can differ in their site and coverage, and their own records have the known errors."], "members": [{"member": "α-cristobalite SiO₂(101) with 4.9 single silanols per nm²", "note": "1s of N in ClH3NSi, bonded to 2 H and Si; its sort is unchecked against measurements", "r²SCAN": 404.98, "HSE06": 405.0, "PBEsol": 404.99}, {"member": "β-Si₃N₄(0001) with 6.0 NH₂ and 6.0 NH per nm²", "note": "1s of N in ClH3NSi, bonded to 2 H and Si; its sort is unchecked against measurements", "r²SCAN": 403.39, "HSE06": 403.39, "PBEsol": 403.38}], "agreement": {"margin": 0.1, "all methods": {"on_each_member's_sign": {"agree": 2, "disagree": 0}, "on_each_pair's_order": {"agree": 1, "disagree": 0}}, "HSE06 against r²SCAN": {"on_each_member's_sign": {"agree": 2, "disagree": 0}, "on_each_pair's_order": {"agree": 1, "disagree": 0}, "mean_difference": 0.01, "mean_absolute_difference_as_percent_of_the_mean_size": 0.0, "mean_absolute_difference_in_changes_between_members_as_percent_of_their_mean_size": 1.3}, "PBEsol against r²SCAN": {"on_each_member's_sign": {"agree": 2, "disagree": 0}, "on_each_pair's_order": {"agree": 1, "disagree": 0}, "mean_difference": 0.0, "mean_absolute_difference_as_percent_of_the_mean_size": 0.0, "mean_absolute_difference_in_changes_between_members_as_percent_of_their_mean_size": 1.3}}}, {"quantity": "shift from the substrate's own line, of a surface atom that the species has changed, in eV", "methods_and_checks": ["Plane-wave PAW DFT in VASP 6.6.1, as the difference of total energies with and without a core hole, corrected on a surface for the hole's periodic images. Each functional takes the same structure, which r²SCAN+rVV10 in our DFT code relaxed, mostly from a learned potential's proposal. Each element's binding energies are tied to one measured line, so the functionals' agreement on their size shows little, and it's their changes between members that test them. The runs have a frozen core, and on our test molecules r²SCAN's 2p shifts of Al, Si, P and S were on average 6 to 7% larger than all-electron PySCF's, by up to 0.6 eV, and some metals' were off by as large a share or more. A small shift whose initial- and final-state parts nearly cancel can be off by a larger one. A member with unlike atoms of an element gives the sort that its note names. Unless the quantity names an element, that atom can be of another element from one member to the next, as the one that binds comes first. Outside metals each face has its own zero, its vacuum level, so a change of binding energy between faces includes that of their potentials, and spectra wouldn't show it as it stands. Members can differ in their site and coverage, and their own records have the known errors."], "members": [{"member": "α-cristobalite SiO₂(101) with 4.9 single silanols per nm²", "note": "1s of surface O bonded to Si, and to Si of the species; its sort is unchecked against measurements", "r²SCAN": 0.28, "HSE06": 0.26, "PBEsol": 0.31}, {"member": "β-Si₃N₄(0001) with 6.0 NH₂ and 6.0 NH per nm²", "note": "1s of surface N bonded to H and Si, and to Si of the species; its sort is unchecked against measurements", "r²SCAN": 1.12, "HSE06": 1.13, "PBEsol": 1.06}], "agreement": {"margin": 0.1, "all methods": {"on_each_member's_sign": {"agree": 2, "disagree": 0}, "on_each_pair's_order": {"agree": 1, "disagree": 0}}, "HSE06 against r²SCAN": {"on_each_member's_sign": {"agree": 2, "disagree": 0}, "on_each_pair's_order": {"agree": 1, "disagree": 0}, "mean_difference": -0.005, "mean_absolute_difference_as_percent_of_the_mean_size": 2.1, "mean_absolute_difference_in_changes_between_members_as_percent_of_their_mean_size": 3.6}, "PBEsol against r²SCAN": {"on_each_member's_sign": {"agree": 2, "disagree": 0}, "on_each_pair's_order": {"agree": 1, "disagree": 0}, "mean_difference": -0.015, "mean_absolute_difference_as_percent_of_the_mean_size": 6.4, "mean_absolute_difference_in_changes_between_members_as_percent_of_their_mean_size": 10.7}}}]}